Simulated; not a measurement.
{"formula": "La2Ni2In", "space_group": "Cmmm", "property": "relaxed structure and formation energy", "method": {"name": "r²SCAN", "program": "dft", "known_error": "On alloys and other crystals with few anions or none in our tests, it missed measured formation enthalpies by 0.05 eV per atom and volumes by 1.5% on average. Its competing phases and elements may have used any of our builds. Put on one zero, their energies agreed within 0.13 meV per atom in nine of ten, but about one magnetic run in fifty ended in another state."}, "notes": ["A learned potential took the relaxation's first steps, and DFT finished it. No distortion of lower symmetry was looked for, except any that an order of spins or orbitals brings, so the crystal may be unstable against one.", "The hull is built from a list of measured and predicted phases of these elements, in the same method. Most of those were relaxed by a learned potential and then loosely by DFT, which in a few left the potential's cell as it was.", "In our tests the cohesive energies of 22 transition metals missed by 0.4 eV per atom on average, and a compound carries its elements' errors in proportion.", "The states at the Fermi level are averaged over about 0.1 eV.", "The formation energy is relative to double hcp La, ferromagnetic fcc Ni and tetragonal In."], "values": {"formation_energy_eV_per_atom": -0.452, "energy_above_hull_meV_per_atom": 0, "cohesive_energy_eV_per_atom": 4.37, "band_gap_eV": 0.0, "states_at_fermi_level_per_eV_per_atom": 0.65, "unenhanced_sommerfeld_coefficient_mJ_per_K2_per_mol_of_atoms": 1.53, "density_g_per_cm3": 7.32, "volume_Å3_per_atom": 23.12, "magnetic_order": "none", "dimensions_of_bonding": 3, "is_polar": false, "nearest_neighbours_Å": {"Ni–Ni": 2.49, "La–Ni": 2.95, "Ni–In": 2.96}, "neighbours": {"La": "6 Ni (4 at 2.95 and 2 at 3.09 Å), 4 In at 3.46 Å and 7 La at 3.87 to 4.07 Å", "Ni": "2 Ni at 2.49 Å (107° apart), 6 La (4 at 2.95 and 2 at 3.09 Å) and 1 In at 2.96 Å", "In": "2 Ni at 2.96 Å (180° apart) and 8 La at 3.46 Å"}, "shortest_distances_of_other_pairs_Å": {"In–In": 3.91}, "lowest_mixture_of_other_formulas": [{"formula": "La11Ni4In9", "space_group": "Cmmm", "share_of_atoms": 0.533, "formation_energy_eV_per_atom": -0.584, "structure_is_from": "the Materials Project"}, {"formula": "La7Ni16", "space_group": "I-42m", "share_of_atoms": 0.398, "formation_energy_eV_per_atom": -0.278, "structure_is_from": "the Materials Project"}, {"formula": "LaNi", "space_group": "Cmcm", "share_of_atoms": 0.069, "formation_energy_eV_per_atom": -0.264, "structure_is_from": "the Materials Project"}], "energy_above_that_mixture_meV_per_atom": -12}, "measured": ["Measured on La2Ni2In (P4/mbm): Sommerfeld coefficient 2.6 mJ/(K² mol of atoms) (from 1 to 4 K, from the heat capacity, on single crystals).", "Measured on La2Ni2In (P4/mbm): band gap 0 eV (a metal, no gap)."], "structure": {"cell": {"a": 4.008, "b": 14.773, "c": 3.905}, "sites": [["La", "4i", 0, 0.1378, 0], ["Ni", "4j", 0, 0.2999, 0.5], ["In", "2c", 0.5, 0, 0.5]], "relaxed_in": "r²SCAN", "before_relaxation": {"source": "a calculated one from the Alexandria database", "space_group": "Cmmm", "cell": {"a": 4.036, "b": 14.86, "c": 3.902}, "sites": [["La", "4i", 0, 0.1385, 0], ["Ni", "4j", 0, 0.301, 0.5], ["In", "2c", 0.5, 0, 0.5]]}}, "notes_on_the_results": {"notes": ["Another structure of this formula, one from the Materials Project in space group Pbam, lies 4 meV per atom above the crystal, which counts as a tie, and has nearly the same volume.", "The relaxed crystal is itself among the listed phases, one built by analogy with a form of Sm₂Ni₂In.", "No lower state came from starting with parallel or opposed spins."]}, "run_times": {"relaxation_and_ground_state": ["The learned potential PET-OMat, first guess at the structure, which DFT may not use (5 atoms): 9 s on 4 vCPUs (Intel Xeon).", "r²SCAN single point, 12 runs: from 6 s (5 atoms, 72 k-points, spin-polarised) to 20 s (10 atoms, 160 k-points, spin-polarised, light settings) on 4 vCPUs, summing to 2.7 min.", "r²SCAN single point (10 atoms, 192 k-points, spin-polarised, light settings): 21 s on 16 vCPUs (Intel Xeon).", "r²SCAN relaxation (5 atoms, 336 k-points, 6 steps): 18 s on 4 vCPUs (Intel Xeon).", "r²SCAN single point with band energies (5 atoms, 384 k-points, bands at 302 k-points): 17 s on 4 vCPUs (Intel Xeon).", "Together these used 19 vCPU-minutes."]}}